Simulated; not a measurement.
{"material": "amorphous SiO₂/largely crystalline HfO₂ with an oxide layer of 50% Ce and 50% Zr", "family": "dipole layers between amorphous silica and largely crystalline hafnia", "design": {"dopant": "Ce", "codopant": "Zr", "share": 50}, "added_cations_1e14_per_cm2": {"Ce": 3.63, "Zr": 3.63}, "method": "Learned potentials made this structure. NEP89 quenched the two films, and PET-MAD relaxed them, and then, with every mass set to 25 u, melted the middle of the stack at 5000 K, held it at 3200 K for 4.5 ps, cooled it to 1400 K in 9 ps and then to 100 K, and relaxed it. r²SCAN at 500 eV (PAW, Γ point, dipole correction) then relaxed it for up to 12 steps, towards 0.12 eV/Å. Atoms tagged 0 stayed where the potentials put them, and those tagged 2 moved as one body. The undoped stacks' and crystalline oxides' values were calculated beforehand in the DFT code, with the same PAW files. A threshold shift is the vacuum step of a blank, which is the same stack with a layer of HfO₂, less this stack's.", "check_against_measurements": "This method missed its check: for six elements, differences between mean shifts were 0.32 V off, where 0.25 was allowed and predicting no change gives 0.44. That supports a large change's direction, and not its size. The other quantities are unchecked. No measured shift was compared for Ce. No measured shift was compared for Zr.", "limits": "There is no silicon channel, gate metal or fixed charge, and the layer was put at the interface by hand. The potentials have no explicit long-range electrostatics. PET-MAD's energies favour large dipoles more than r²SCAN's do, so it probably exaggerates differences between layers. The slab's free faces can set its gap. The melt's height is fixed by an assumed volume for each oxide, which the added thickness mostly repeats.", "note": "This is one small glass. Its step scatters from glass to glass by 0.6 to 1.2 V, depending on the layer, so only the mean of many is a prediction. A state's shares are as the DFT code divides it among the atoms, and another division would give other shares.", "zero_of_the_shifts": "The blank only adds HfO₂ to HfO₂, which should shift nothing, yet its vacuum step lies 0.26 ± 0.05 V from that of the stack with no layer, for an unknown cause. So the zero of these shifts is unsure by about that much, and those from the blank were mostly more negative than the measured ones.", "threshold_shift_of_all_cells_V": {"mean": -0.404, "standard_error": 0.06, "cells": 124, "mean_from_the_stack_with_no_layer": -0.144}, "r2SCAN": {"vacuum_step_hafnia_less_silica_eV": -0.762, "slab_gap_eV": 0.639, "highest_filled_state_shares": {"O": 0.94, "Si": 0.0, "Hf": 0.06, "Zr": 0.0, "Ce": 0.0}, "lowest_empty_state_shares": {"O": 0.04, "Si": 0.0, "Hf": 0.0, "Zr": 0.0, "Ce": 0.96}, "threshold_shift_V": -0.855, "largest_force_left_eV_per_angstrom": 0.068, "dopants": {"Ce": {"effective_coordination_number": 4.68, "oxygen_bond_angstrom": 2.204, "share_of_its_oxygens_on_Si": 0.62, "share_of_its_oxygens_on_Hf": 0.38}, "Zr": {"effective_coordination_number": 4.88, "oxygen_bond_angstrom": 2.063, "share_of_its_oxygens_on_Si": 0.42, "share_of_its_oxygens_on_Hf": 0.42}}, "Si_O_Si_bridges": 39, "oxygens_on_one_Si": 18, "O_O_bonds": 0}, "structure_from_the_learned_potentials": {"cell_angstrom": [10.5, 10.5, 29.0], "elements": "O O O O Si O Si O O O O O Si O O Si Si Si O Si Si O O O Si O Si O O Si O O O Si O O O O O Si Si O O Si O O O O O Si Si O O O O O O Si Si O Si O O O Si Si O O Si O O Si O O Hf Hf O O O O O O O O O Hf Hf O Hf O Hf Hf Hf Hf O O Hf O Hf O O O O O O O O Hf Hf O Hf Hf Hf O O O Hf O O O O O O Hf O Hf O O O O O O Hf Hf O O O Hf O O O O Hf Hf O O O Zr O Zr O O O O O O O O O Ce O Zr Ce Zr Ce Ce O O", "tags": "101100001101111010111001000011101101111100010001011101000000111001010010112112121122211212111222212212111212222211222221211211111212212111122212111111111111111111111111", "positions_angstrom": [[4.907, 7.915, 9.983], [8.443, 6.073, 7.622], [10.158, 7.411, 15.268], [7.29, 1.897, 13.474], [9.724, 2.888, 8.103], [2.887, 0.908, 7.808], [4.263, 3.494, 6.776], [10.034, 6.24, 5.612], [0.641, 9.164, 9.994], [7.451, 8.298, 19.491], [4.219, 4.968, 6.109], [9.272, 6.419, 10.204], [3.689, 1.748, 8.906], [4.995, 5.349, 9.977], [2.596, 5.141, 12.657], [7.697, 0.242, 5.633], [3.324, 0.966, 11.749], [8.454, 5.959, 5.989], [9.837, 0.914, 12.013], [2.628, 6.623, 12.053], [9.775, 6.062, 14.391], [3.634, 6.554, 7.971], [2.22, 6.694, 5.806], [0.842, 2.995, 11.711], [1.938, 1.7, 6.722], [7.77, 4.581, 5.399], [6.352, 8.117, 5.893], [4.83, 7.526, 5.748], [7.485, 4.629, 9.565], [5.988, 0.677, 10.199], [6.999, 6.306, 11.517], [3.028, 2.708, 6.02], [8.891, 8.784, 8.719], [8.826, 5.407, 9.032], [8.655, 2.882, 6.916], [9.62, 2.056, 9.55], [8.204, 3.827, 18.017], [5.578, 9.078, 13.762], [2.998, 1.695, 10.341], [9.989, 2.312, 11.154], [7.491, 9.409, 8.276], [9.236, 10.458, 5.19], [0.541, 7.594, 7.707], [3.109, 8.728, 17.285], [6.641, 9.567, 5.161], [3.904, 3.24, 8.368], [10.012, 4.357, 8.738], [6.767, 9.84, 9.698], [6.643, 8.289, 7.476], [4.044, 6.616, 9.536], [6.377, 4.998, 10.694], [4.891, 0.27, 11.391], [7.672, 0.173, 7.267], [1.431, 7.6, 12.524], [0.144, 10.117, 7.474], [0.609, 8.67, 5.306], [5.844, 3.1, 6.605], [0.024, 8.908, 8.555], [0.727, 7.261, 6.107], [7.322, 1.73, 5.081], [8.583, 6.866, 11.606], [9.024, 9.494, 17.663], [2.7, 6.566, 10.426], [1.306, 0.767, 5.549], [0.179, 10.134, 5.844], [7.304, 2.66, 12.074], [0.671, 2.4, 7.522], [8.359, 8.439, 11.8], [3.73, 6.478, 6.373], [7.495, 7.1, 5.347], [5.195, 1.173, 8.928], [7.357, 3.101, 5.987], [7.497, 1.255, 19.115], [3.391, 7.455, 18.296], [7.372, 7.072, 23.491], [0.647, 3.566, 19.568], [0.66, 4.03, 17.497], [8.52, 1.823, 23.919], [2.206, 8.914, 20.373], [8.846, 3.574, 22.106], [0.469, 2.456, 14.678], [1.593, 8.492, 16.718], [3.269, 5.319, 23.916], [0.872, 3.57, 21.913], [0.833, 8.822, 23.871], [3.497, 10.308, 19.918], [10.352, 9.421, 16.243], [8.521, 8.821, 23.919], [4.358, 4.662, 16.03], [6.12, 3.575, 21.906], [3.896, 3.629, 19.562], [6.985, 2.168, 17.377], [5.852, 7.02, 19.559], [7.372, 3.573, 23.492], [3.275, 8.826, 23.915], [6.079, 8.824, 23.86], [4.711, 8.825, 22.386], [5.742, 6.032, 15.118], [9.963, 8.823, 22.397], [3.274, 1.823, 23.915], [4.065, 7.257, 12.624], [3.591, 3.573, 22.098], [9.432, 6.272, 12.818], [6.046, 6.425, 17.704], [4.843, 8.834, 20.235], [3.596, 7.073, 22.106], [8.505, 5.339, 15.065], [4.711, 1.825, 22.385], [7.375, 0.071, 23.492], [0.83, 1.824, 23.874], [9.963, 1.824, 22.398], [2.125, 3.571, 23.496], [8.444, 10.009, 19.437], [3.44, 2.023, 12.954], [8.844, 7.076, 22.101], [6.074, 5.324, 23.863], [2.125, 7.073, 23.496], [6.122, 7.071, 21.904], [0.874, 7.076, 21.912], [2.806, 0.848, 15.593], [3.594, 0.075, 22.099], [4.543, 5.578, 20.275], [6.167, 3.761, 16.322], [2.129, 0.072, 23.497], [4.216, 1.715, 20.322], [9.186, 6.908, 19.508], [5.918, 3.376, 19.13], [3.253, 10.153, 18.007], [2.144, 2.359, 18.802], [0.827, 5.327, 23.864], [9.753, 2.248, 20.217], [8.517, 5.325, 23.915], [4.708, 5.322, 22.388], [7.717, 3.679, 19.969], [6.079, 1.826, 23.859], [0.745, 6.85, 18.882], [9.816, 5.078, 20.262], [7.473, 5.366, 16.757], [7.418, 5.684, 19.983], [8.847, 0.073, 22.106], [0.873, 0.072, 21.916], [6.122, 0.072, 21.906], [2.374, 6.976, 20.038], [9.959, 5.326, 22.391], [0.609, 5.142, 14.594], [8.357, 1.613, 16.046], [3.61, 4.346, 17.75], [1.66, 2.208, 16.675], [2.173, 4.837, 20.042], [9.224, 1.505, 14.33], [6.215, 3.846, 11.814], [9.891, 10.109, 14.395], [3.114, 6.282, 15.618], [9.02, 6.426, 17.614], [0.48, 0.708, 16.861], [5.536, 1.037, 16.591], [8.8, 3.261, 11.828], [7.056, 1.649, 10.823], [3.004, 3.437, 15.231], [1.035, 6.065, 16.784], [9.81, 8.784, 20.296], [4.512, 7.425, 14.662], [5.888, 8.507, 11.77], [1.816, 3.518, 13.451], [0.33, 9.386, 12.117], [4.598, 0.607, 14.89], [4.145, 8.863, 16.027], [2.338, 10.281, 12.158]]}, "structure_after_r2SCAN": {"cell_angstrom": [10.5, 10.5, 29.0], "elements": "O O O O Si O Si O O O O O Si O O Si Si Si O Si Si O O O Si O Si O O Si O O O Si O O O O O Si Si O O Si O O O O O Si Si O O O O O O Si Si O Si O O O Si Si O O Si O O Si O O Hf Hf O O O O O O O O O Hf Hf O Hf O Hf Hf Hf Hf O O Hf O Hf O O O O O O O O Hf Hf O Hf Hf Hf O O O Hf O O O O O O Hf O Hf O O O O O O Hf Hf O O O Hf O O O O Hf Hf O O O Zr O Zr O O O O O O O O O Ce O Zr Ce Zr Ce Ce O O", "tags": "101100001101111010111001000011101101111100010001011101000000111001010010112112121122211212111222212212111212222211222221211211111212212111122212111111111111111111111111", "positions_angstrom": [[4.816, 7.907, 9.977], [8.443, 6.073, 7.622], [9.973, 7.078, 15.201], [7.324, 1.809, 13.388], [9.724, 2.888, 8.103], [2.887, 0.908, 7.808], [4.263, 3.494, 6.776], [10.034, 6.24, 5.612], [0.684, 9.141, 9.973], [7.434, 7.781, 19.33], [4.219, 4.968, 6.109], [9.249, 6.421, 10.174], [3.705, 1.737, 8.894], [4.971, 5.325, 9.958], [2.553, 4.966, 12.573], [7.697, 0.242, 5.633], [3.35, 0.856, 11.716], [8.454, 5.959, 5.989], [9.767, 0.793, 11.946], [2.574, 6.464, 12.008], [9.685, 5.746, 14.296], [3.634, 6.554, 7.971], [2.22, 6.694, 5.806], [0.862, 2.802, 11.635], [1.938, 1.7, 6.722], [7.77, 4.581, 5.399], [6.352, 8.117, 5.893], [4.83, 7.526, 5.748], [7.468, 4.601, 9.53], [5.989, 0.634, 10.181], [6.957, 6.27, 11.461], [3.028, 2.708, 6.02], [8.894, 8.792, 8.729], [8.814, 5.39, 9.02], [8.655, 2.882, 6.916], [9.596, 2.002, 9.502], [8.19, 3.293, 17.839], [5.582, 8.832, 13.717], [3.034, 1.621, 10.33], [9.968, 2.201, 11.106], [7.491, 9.409, 8.276], [9.236, 10.458, 5.19], [0.541, 7.594, 7.707], [2.957, 8.304, 17.1], [6.641, 9.567, 5.161], [3.904, 3.24, 8.368], [10.012, 4.357, 8.738], [6.763, 9.793, 9.702], [6.643, 8.289, 7.476], [3.999, 6.576, 9.532], [6.353, 4.95, 10.655], [4.928, 0.191, 11.386], [7.672, 0.173, 7.267], [1.386, 7.439, 12.516], [0.144, 10.117, 7.474], [0.609, 8.67, 5.306], [5.844, 3.1, 6.605], [0.024, 8.908, 8.555], [0.727, 7.261, 6.107], [7.322, 1.73, 5.081], [8.549, 6.794, 11.586], [8.955, 9.109, 17.552], [2.635, 6.461, 10.38], [1.306, 0.767, 5.549], [0.179, 10.134, 5.844], [7.324, 2.625, 12.021], [0.671, 2.4, 7.522], [8.338, 8.356, 11.832], [3.73, 6.478, 6.373], [7.495, 7.1, 5.347], [5.199, 1.132, 8.906], [7.357, 3.101, 5.987], [7.488, 0.812, 19.004], [3.202, 6.972, 18.036], [7.367, 6.508, 23.3], [0.629, 3.062, 19.423], [0.616, 3.616, 17.355], [8.515, 1.258, 23.728], [2.178, 8.353, 20.248], [8.841, 3.01, 21.915], [0.403, 2.214, 14.56], [1.442, 8.102, 16.519], [3.265, 4.755, 23.726], [0.867, 3.006, 21.722], [0.828, 8.258, 23.681], [3.45, 9.754, 19.763], [10.224, 9.085, 16.087], [8.516, 8.256, 23.728], [4.366, 4.299, 15.939], [6.116, 3.01, 21.716], [3.875, 3.089, 19.394], [6.882, 1.684, 17.262], [5.877, 6.462, 19.398], [7.367, 3.008, 23.302], [3.271, 8.262, 23.725], [6.075, 8.26, 23.67], [4.707, 8.26, 22.195], [5.752, 5.648, 14.945], [9.959, 8.259, 22.206], [3.27, 1.259, 23.724], [4.037, 7.078, 12.54], [3.586, 3.008, 21.907], [9.342, 6.059, 12.748], [5.959, 5.853, 17.523], [4.781, 8.235, 20.025], [3.591, 6.509, 21.915], [8.491, 4.869, 14.921], [4.706, 1.26, 22.195], [7.37, -0.493, 23.302], [0.826, 1.26, 23.683], [9.958, 1.26, 22.207], [2.12, 3.007, 23.305], [8.402, 9.526, 19.358], [3.459, 1.889, 12.93], [8.839, 6.512, 21.91], [6.07, 4.759, 23.672], [2.12, 6.508, 23.306], [6.117, 6.507, 21.714], [0.869, 6.511, 21.721], [2.68, 0.475, 15.369], [3.59, -0.489, 21.908], [4.521, 5.052, 20.082], [6.136, 3.285, 16.137], [2.125, -0.492, 23.307], [4.194, 1.158, 20.128], [9.159, 6.393, 19.385], [5.895, 2.862, 18.94], [3.054, 9.701, 17.873], [2.121, 1.895, 18.615], [0.822, 4.763, 23.674], [9.753, 1.689, 20.039], [8.513, 4.761, 23.725], [4.704, 4.758, 22.197], [7.726, 3.094, 19.804], [6.074, 1.261, 23.669], [0.706, 6.329, 18.762], [9.779, 4.526, 20.086], [7.471, 4.853, 16.63], [7.409, 5.137, 19.788], [8.843, -0.492, 21.916], [0.869, -0.492, 21.726], [6.118, -0.492, 21.716], [2.406, 6.448, 19.882], [9.954, 4.762, 22.201], [0.575, 4.896, 14.46], [8.195, 1.04, 15.894], [3.596, 3.882, 17.618], [1.613, 1.86, 16.529], [2.155, 4.316, 19.899], [9.182, 1.233, 14.248], [6.223, 3.808, 11.787], [9.879, 9.813, 14.202], [3.125, 5.912, 15.465], [9.002, 5.931, 17.48], [0.382, 0.376, 16.642], [5.326, 0.631, 16.578], [8.818, 3.206, 11.744], [7.048, 1.637, 10.756], [2.924, 3.126, 15.168], [0.958, 5.691, 16.686], [9.789, 8.265, 20.117], [4.51, 7.046, 14.568], [5.861, 8.408, 11.731], [1.783, 3.332, 13.394], [0.349, 9.285, 12.095], [4.502, 0.26, 14.796], [4.033, 8.502, 15.882], [2.407, 10.138, 12.122]]}, "run_times": ["melt and quench of 2 cells with the learned potential PET-MAD, 64 runs (168 atoms): 3,961 to 6,236 s each on 4 vCPUs (AMD EPYC, Intel Xeon).", "r²SCAN relaxation, 126 runs (168 atoms): 419 to 7,261 s each on 16 vCPUs (AMD EPYC, Intel Xeon).", "HSE06 single point, 4 runs (168 atoms): 572 to 2,660 s each on 16 vCPUs (AMD EPYC, Intel Xeon).", "r²SCAN relaxation, with no result as it passed its time limit: 21,604 s on 16 vCPUs (AMD EPYC)."]}